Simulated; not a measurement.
{"material": "amorphous SiO₂/largely crystalline HfO₂ with an oxide layer of 75% Ge and 25% Po", "family": "dipole layers between amorphous silica and largely crystalline hafnia", "design": {"dopant": "Po", "codopant": "Ge", "share": 75}, "added_cations_1e14_per_cm2": {"Ge": 5.44, "Po": 1.81}, "method": "Learned potentials made this structure. NEP89 quenched the two films, and PET-MAD relaxed them, and then, with every mass set to 25 u, melted the middle of the stack at 5000 K, held it at 3200 K for 4.5 ps, cooled it to 1400 K in 9 ps and then to 100 K, and relaxed it. r²SCAN at 500 eV (PAW, Γ point, dipole correction) then relaxed it for up to 12 steps, towards 0.12 eV/Å. Atoms tagged 0 stayed where the potentials put them, and those tagged 2 moved as one body. The undoped stacks' and crystalline oxides' values were calculated beforehand in the DFT code, with the same PAW files. A threshold shift is the vacuum step of a blank, which is the same stack with a layer of HfO₂, less this stack's.", "check_against_measurements": "This method missed its check: for six elements, differences between mean shifts were 0.32 V off, where 0.25 was allowed and predicting no change gives 0.44. That supports a large change's direction, and not its size. The other quantities are unchecked. No measured shift was compared for Ge. No measured shift was compared for Po.", "limits": "There is no silicon channel, gate metal or fixed charge, and the layer was put at the interface by hand. The potentials have no explicit long-range electrostatics. PET-MAD's energies favour large dipoles more than r²SCAN's do, so it probably exaggerates differences between layers. The slab's free faces can set its gap. The melt's height is fixed by an assumed volume for each oxide, which the added thickness mostly repeats.", "note": "This is one small glass. Its step scatters from glass to glass by 0.6 to 1.2 V, depending on the layer, so only the mean of many is a prediction. A state's shares are as the DFT code divides it among the atoms, and another division would give other shares.", "zero_of_the_shifts": "The blank only adds HfO₂ to HfO₂, which should shift nothing, yet its vacuum step lies 0.26 ± 0.05 V from that of the stack with no layer, for an unknown cause. So the zero of these shifts is unsure by about that much, and those from the blank were mostly more negative than the measured ones.", "threshold_shift_of_all_cells_V": {"mean": -0.609, "standard_error": 0.074, "cells": 126, "mean_from_the_stack_with_no_layer": -0.348}, "r2SCAN": {"vacuum_step_hafnia_less_silica_eV": -0.795, "slab_gap_eV": 2.883, "highest_filled_state_shares": {"Si": 0.0, "O": 0.96, "Hf": 0.04, "Ge": 0.01, "Po": 0.0}, "lowest_empty_state_shares": {"Si": 0.01, "O": 0.47, "Hf": 0.03, "Ge": 0.02, "Po": 0.47}, "threshold_shift_V": -0.81, "largest_force_left_eV_per_angstrom": 1.443, "dopants": {"Ge": {"effective_coordination_number": 3.9, "oxygen_bond_angstrom": 1.755, "share_of_its_oxygens_on_Si": 0.29, "share_of_its_oxygens_on_Hf": 0.52}, "Po": {"effective_coordination_number": 3.73, "oxygen_bond_angstrom": 2.078, "share_of_its_oxygens_on_Si": 0.43, "share_of_its_oxygens_on_Hf": 0.29}}, "Si_O_Si_bridges": 43, "oxygens_on_one_Si": 10, "O_O_bonds": 0}, "structure_from_the_learned_potentials": {"cell_angstrom": [10.5, 10.5, 29.0], "elements": "Si Si O O Si O O Si O Si Si Si O O O O Si Si O O O O Si O O O O O Si O Si O O O O O Si O Si O Si O O O O O O O O O Si O Si Si Si Si O Si O O O O O Si Si O O O O O O Si O Hf O Hf O O O O O O O O O Hf O Hf Hf O O O O O O Hf Hf O Hf Hf O O O O O O Hf Hf O Hf Hf Hf O O Hf O Hf O O Hf O Hf O O Hf Hf O Hf O O O O O O Hf O O O O Hf O Hf O O O Ge O O O O O O Ge Po O O O Ge Po O O O O O Ge O Ge Ge", "tags": "011000010001101000101101010110100101011010111000000101110001111011010101222121111121211212211212111121122221112122212222222212112221112211221111111111111111111111111111", "positions_angstrom": [[4.136, 7.156, 6.213], [7.701, 10.157, 12.089], [7.632, 2.927, 11.054], [8.192, 3.64, 8.532], [0.783, 10.255, 5.865], [3.46, 0.611, 8.898], [5.888, 6.121, 8.432], [2.748, 6.322, 10.591], [10.328, 5.417, 7.81], [1.398, 2.364, 6.359], [1.23, 7.497, 5.784], [6.631, 6.007, 11.799], [7.234, 7.145, 10.773], [1.045, 3.868, 5.935], [3.169, 4.723, 10.639], [9.166, 0.664, 8.73], [3.33, 0.616, 7.29], [4.938, 7.411, 8.829], [4.839, 2.152, 18.19], [4.761, 0.127, 6.751], [5.844, 2.363, 13.022], [7.909, 5.345, 12.594], [5.347, 4.935, 7.41], [2.819, 1.419, 11.45], [4.253, 4.158, 8.319], [6.946, 9.236, 13.19], [7.31, 9.97, 6.966], [1.422, 6.472, 9.687], [8.744, 7.785, 10.642], [4.71, 5.647, 6.094], [8.72, 3.548, 10.034], [0.608, 2.029, 7.74], [0.932, 1.259, 5.23], [0.99, 0.477, 9.813], [3.703, 7.352, 7.772], [5.734, 4.995, 10.877], [5.804, 9.42, 7.035], [5.08, 2.639, 10.416], [9.439, 5.496, 11.962], [8.168, 1.87, 6.585], [10.488, 1.466, 9.106], [9.794, 10.191, 6.462], [8.547, 9.346, 10.982], [6.631, 0.592, 11.318], [2.463, 9.356, 10.92], [0.265, 6.257, 5.341], [1.03, 7.616, 7.414], [5.348, 8.243, 5.967], [2.071, 10.156, 6.884], [5.714, 8.797, 8.538], [7.937, 3.423, 6.958], [10.086, 2.648, 10.135], [8.584, 0.428, 7.209], [2.536, 0.359, 10.273], [4.585, 4.14, 10.022], [2.689, 8.571, 12.328], [6.418, 3.913, 6.781], [10.377, 4.962, 6.248], [2.784, 7.264, 5.357], [4.133, 7.136, 10.194], [4.207, 9.01, 12.653], [9.121, 5.047, 10.408], [0.172, 4.626, 12.414], [0.256, 6.779, 8.579], [6.256, 2.166, 11.456], [9.677, 7.11, 11.796], [2.973, 2.084, 6.66], [9.502, 7.596, 9.211], [0.846, 8.879, 5.014], [2.474, 6.967, 12.055], [8.918, 4.305, 6.003], [9.877, 0.455, 14.152], [3.631, 0.414, 23.922], [10.251, 7.412, 22.458], [6.117, 2.162, 22.158], [7.915, 5.615, 19.835], [6.114, 5.661, 22.165], [7.432, 0.442, 20.197], [2.43, 0.683, 19.757], [4.782, 3.968, 20.39], [0.815, 3.522, 14.551], [4.1, 0.717, 14.923], [0.865, 9.16, 22.166], [1.814, 8.89, 18.864], [0.863, 5.663, 22.171], [0.826, 0.236, 18.655], [0.176, 6.526, 14.334], [2.338, 2.163, 23.55], [6.213, 0.504, 18.543], [8.879, 3.911, 23.927], [8.84, 2.167, 21.962], [2.368, 3.691, 19.67], [10.053, 0.427, 20.302], [3.593, 2.169, 21.966], [6.394, 0.346, 16.367], [10.25, 3.912, 22.455], [3.701, 2.244, 19.941], [4.277, 7.419, 20.061], [0.331, 7.438, 18.375], [8.722, 2.101, 19.796], [6.115, 9.161, 22.163], [1.718, 8.877, 13.604], [10.114, 3.593, 20.4], [3.591, 9.16, 21.969], [3.629, 3.912, 23.924], [8.837, 5.661, 21.97], [2.337, 5.661, 23.555], [3.569, 9.277, 19.675], [2.555, 3.088, 16.693], [8.514, 9.124, 19.959], [2.336, 9.16, 23.553], [8.386, 10.148, 16.587], [8.879, 0.414, 23.917], [8.878, 7.412, 23.928], [7.586, 9.16, 23.551], [10.159, 7.881, 20.226], [10.254, 0.412, 22.45], [6.438, 3.911, 23.976], [3.588, 5.661, 21.968], [7.588, 2.163, 23.547], [3.628, 7.411, 23.923], [5.003, 0.412, 22.452], [6.44, 0.414, 23.976], [1.188, 3.91, 23.982], [3.624, 5.506, 19.651], [7.586, 5.66, 23.553], [4.27, 4.954, 17.836], [0.614, 4.257, 18.84], [1.19, 0.413, 23.976], [1.188, 7.414, 23.986], [6.438, 7.412, 23.979], [4.473, 9.804, 17.775], [4.859, 8.471, 15.2], [9.914, 9.438, 14.867], [5.0, 3.912, 22.451], [8.84, 9.158, 21.968], [4.866, 0.378, 20.229], [7.501, 3.652, 19.751], [0.866, 2.164, 22.163], [5.0, 7.41, 22.452], [7.455, 7.495, 20.339], [0.71, 2.252, 16.222], [9.751, 9.522, 18.084], [1.782, 6.026, 18.849], [9.344, 1.236, 15.501], [5.506, 8.312, 13.55], [0.296, 4.491, 16.776], [0.033, 2.276, 18.21], [5.169, 3.292, 15.564], [8.031, 1.248, 17.955], [1.391, 7.635, 16.346], [6.973, 6.11, 18.044], [0.671, 8.167, 14.828], [1.464, 2.767, 12.575], [5.707, 6.679, 12.974], [1.359, 0.514, 16.763], [0.818, 1.122, 13.863], [4.248, 3.419, 17.039], [1.503, 5.333, 15.372], [7.24, 9.115, 18.235], [3.215, 3.177, 13.598], [9.339, 7.258, 17.049], [7.447, 8.471, 15.809], [8.829, 0.506, 12.936], [4.872, 10.029, 16.008], [9.7, 5.695, 19.012], [4.592, 2.284, 14.237], [7.615, 7.447, 17.2]]}, "structure_after_r2SCAN": {"cell_angstrom": [10.5, 10.5, 29.0], "elements": "Si Si O O Si O O Si O Si Si Si O O O O Si Si O O O O Si O O O O O Si O Si O O O O O Si O Si O Si O O O O O O O O O Si O Si Si Si Si O Si O O O O O Si Si O O O O O O Si O Hf O Hf O O O O O O O O O Hf O Hf Hf O O O O O O Hf Hf O Hf Hf O O O O O O Hf Hf O Hf Hf Hf O O Hf O Hf O O Hf O Hf O O Hf Hf O Hf O O O O O O Hf O O O O Hf O Hf O O O Ge O O O O O O Ge Po O O O Ge Po O O O O O Ge O Ge Ge", "tags": "011000010001101000101101010110100101011010111000000101110001111011010101222121111121211212211212111121122221112122212222222212112221112211221111111111111111111111111111", "positions_angstrom": [[4.136, 7.156, 6.213], [7.648, 10.252, 11.972], [7.688, 2.996, 11.016], [8.192, 3.64, 8.532], [0.783, 10.255, 5.865], [3.46, 0.611, 8.898], [5.888, 6.121, 8.432], [2.749, 6.312, 10.572], [10.328, 5.417, 7.81], [1.398, 2.364, 6.359], [1.23, 7.497, 5.784], [6.604, 6.093, 11.78], [7.229, 7.199, 10.72], [1.045, 3.868, 5.935], [3.162, 4.706, 10.61], [9.166, 0.664, 8.73], [3.33, 0.616, 7.29], [4.938, 7.411, 8.829], [5.069, 2.566, 17.924], [4.761, 0.127, 6.751], [6.051, 2.421, 12.94], [7.893, 5.454, 12.567], [5.347, 4.935, 7.41], [2.982, 1.201, 11.44], [4.253, 4.158, 8.319], [6.874, 9.286, 12.99], [7.31, 9.97, 6.966], [1.412, 6.458, 9.688], [8.718, 7.884, 10.57], [4.71, 5.647, 6.094], [8.776, 3.599, 10.02], [0.608, 2.029, 7.74], [0.932, 1.259, 5.23], [1.007, 0.536, 9.852], [3.703, 7.352, 7.772], [5.734, 5.054, 10.865], [5.804, 9.42, 7.035], [5.114, 2.694, 10.391], [9.397, 5.661, 11.986], [8.168, 1.87, 6.585], [10.486, 1.471, 9.102], [9.794, 10.191, 6.462], [8.563, 9.434, 10.918], [6.602, 0.633, 11.097], [2.394, 9.207, 10.784], [0.265, 6.257, 5.341], [1.03, 7.616, 7.414], [5.348, 8.243, 5.967], [2.071, 10.156, 6.884], [5.714, 8.797, 8.538], [7.937, 3.423, 6.958], [10.13, 2.688, 10.1], [8.584, 0.428, 7.209], [2.552, 0.224, 10.228], [4.617, 4.176, 10.009], [2.654, 8.523, 12.249], [6.418, 3.913, 6.781], [10.377, 4.962, 6.248], [2.784, 7.264, 5.357], [4.13, 7.114, 10.183], [4.162, 9.0, 12.505], [9.251, 5.058, 10.467], [0.15, 4.895, 12.613], [0.256, 6.779, 8.579], [6.326, 2.209, 11.379], [9.669, 7.229, 11.713], [2.973, 2.084, 6.66], [9.491, 7.614, 9.16], [0.846, 8.879, 5.014], [2.486, 6.883, 12.064], [8.918, 4.305, 6.003], [9.9, 0.678, 13.87], [4.021, 0.864, 23.675], [10.641, 7.862, 22.212], [6.507, 2.612, 21.912], [8.454, 5.974, 19.625], [6.505, 6.112, 21.919], [7.791, 0.885, 19.952], [2.782, 1.085, 19.624], [5.1, 4.398, 20.135], [1.095, 3.323, 14.229], [4.358, 0.853, 14.812], [1.256, 9.61, 21.919], [2.156, 9.29, 18.7], [1.253, 6.113, 21.925], [1.206, 0.635, 18.51], [-0.239, 6.841, 14.44], [2.728, 2.613, 23.304], [6.539, 0.972, 18.293], [9.27, 4.361, 23.68], [9.23, 2.618, 21.716], [2.674, 4.117, 19.404], [10.416, 0.884, 20.106], [3.983, 2.619, 21.72], [6.712, 0.682, 16.133], [10.641, 4.362, 22.208], [4.014, 2.691, 19.717], [4.58, 7.842, 19.793], [0.649, 7.898, 18.124], [9.069, 2.522, 19.553], [6.506, 9.611, 21.916], [1.649, 8.874, 13.431], [10.432, 4.206, 20.087], [3.982, 9.61, 21.723], [4.019, 4.362, 23.678], [9.228, 6.111, 21.723], [2.727, 6.111, 23.308], [3.935, 9.702, 19.485], [2.687, 3.552, 16.599], [8.84, 9.525, 19.751], [2.727, 9.61, 23.307], [8.697, 10.374, 16.446], [9.27, 0.865, 23.67], [9.268, 7.862, 23.682], [7.976, 9.61, 23.304], [10.488, 8.233, 19.996], [10.644, 0.862, 22.203], [6.828, 4.361, 23.729], [3.978, 6.111, 21.722], [7.978, 2.613, 23.3], [4.018, 7.861, 23.676], [5.394, 0.863, 22.205], [6.831, 0.864, 23.729], [1.578, 4.36, 23.735], [3.939, 5.935, 19.413], [7.976, 6.111, 23.306], [4.555, 5.37, 17.574], [0.967, 4.676, 18.439], [1.581, 0.863, 23.73], [1.578, 7.864, 23.739], [6.828, 7.862, 23.732], [4.834, 10.155, 17.616], [4.83, 8.68, 15.081], [9.881, 9.686, 14.627], [5.39, 4.362, 22.204], [9.23, 9.608, 21.721], [5.23, 0.839, 19.994], [7.854, 4.074, 19.553], [1.256, 2.614, 21.916], [5.391, 7.86, 22.206], [7.849, 7.841, 20.068], [0.876, 2.519, 16.09], [10.098, 9.99, 17.964], [2.1, 6.442, 18.555], [9.668, 1.5, 15.25], [5.459, 8.393, 13.476], [0.342, 4.663, 16.307], [0.364, 2.644, 18.07], [5.241, 3.614, 15.297], [8.368, 1.631, 17.684], [1.502, 7.973, 16.156], [7.27, 6.4, 17.912], [0.568, 8.374, 14.754], [1.751, 2.644, 12.324], [5.693, 6.743, 12.951], [1.688, 0.86, 16.581], [0.762, 1.023, 13.072], [4.408, 3.836, 16.817], [1.242, 5.41, 14.668], [7.485, 9.536, 18.088], [3.438, 3.134, 13.284], [9.397, 8.082, 16.869], [7.335, 8.783, 15.696], [8.633, 0.694, 12.868], [5.261, 10.203, 15.864], [10.05, 6.136, 18.445], [4.788, 2.406, 14.132], [7.678, 7.816, 17.087]]}, "run_times": ["melt and quench of 2 cells with the learned potential PET-MAD, 64 runs (168 atoms): 3,401 to 5,595 s each on 4 vCPUs (AMD EPYC, Intel Xeon).", "r²SCAN relaxation, 128 runs (168 atoms): 415 to 2,333 s each on 16 vCPUs (AMD EPYC, Intel Xeon).", "HSE06 single point, 4 runs (168 atoms): 967 to 1,011 s each on 16 vCPUs (AMD EPYC)."]}